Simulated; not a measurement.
{"formula": "Rb2PuSe3", "space_group": "C2/m", "property": "relaxed structure and formation energy", "method": {"name": "r²SCAN+rVV10", "program": "dft", "known_error": "On compounds of Pa to Cm in our tests, with or without rVV10, it missed over 50 measured formation enthalpies by 0.07 to 0.08 eV per atom and 147 volumes by 2.2% on average."}, "notes": ["A learned potential took the relaxation's first steps, and DFT finished it. No distortion of lower symmetry was looked for, except any that an order of spins or orbitals brings, so the crystal may be unstable against one.", "The values with spin–orbit coupling rest on a further run, with no atom moved and the spins started along c. All the others leave it out. With Pa to Cm we haven't tested the coupling's effect on the formation energy against measurement, and it can differ much between functionals and between programs.", "The hull is built from a list of measured and predicted phases of these elements, in the same method. Most of those were relaxed by a learned potential and then loosely by DFT, which in a few left the potential's cell as it was.", "In our tests the cohesive energies of Th to Cm missed by up to 1 eV per atom.", "The density takes Pu's mass number as 244.", "A label such as Rb1 counts that element's sites, in the structure's order.", "The formation energy is relative to bcc Rb, distorted δ-Pu (not its usual form, antiferromagnetic in r²SCAN+rVV10, unlike the real metal) and trigonal Se.", "Our list of phases has no other structure of this formula, so none was compared.", "A partly filled 5f shell has several states in r²SCAN, and a calculation can end in one that is up to 0.1 eV per atom above the lowest, with another gap and another ranking of the magnetic orders.", "The moments on plutonium are the spins alone, without the orbital moment, which opposes the spin and is usually as large or larger. The real moments on plutonium, and their order, may be quite different, or they may vanish. With five 5f electrons plutonium's real moment is about 1 μB at most, and with six it is zero, so a larger spin here doesn't mean a larger real moment.", "Plutonium has no stable isotope, so this crystal is radioactive.", "With spin–orbit coupling a gap in r²SCAN+rVV10 is usually too narrow, so it needn't be nearer the real one than the gap without.", "r²SCAN+rVV10 can choose the wrong magnetic order, or give one to a crystal that really has none."], "caution": "Some of these results are doubtful; see the notes after them.", "structure": {"cell": {"a": 7.612, "b": 13.293, "c": 8.248, "beta": 108.5}, "sites": [["Rb", "2a", 0, 0, 0], ["Rb", "2d", 0, 0.5, 0.5], ["Rb", "4g", 0, 0.3498, 0], ["Pu", "4h", 0, 0.168, 0.5], ["Se", "4i", 0.1873, 0, 0.6964], ["Se", "8j", 0.2404, 0.191, 0.2964]], "relaxed_in": "r²SCAN+rVV10", "before_relaxation": {"source": "a calculated one from the Alexandria database", "space_group": "C2/m", "cell": {"a": 7.709, "b": 13.342, "c": 8.387, "beta": 108.33}, "sites": [["Rb", "2a", 0, 0, 0], ["Rb", "2d", 0, 0.5, 0.5], ["Rb", "4g", 0, 0.3468, 0], ["Pu", "4h", 0, 0.1676, 0.5], ["Se", "4i", 0.1853, 0, 0.6963], ["Se", "8j", 0.2393, 0.1918, 0.3005]]}}, "values": {"formation_energy_eV_per_atom": -1.58, "energy_above_hull_meV_per_atom": 6, "cohesive_energy_eV_per_atom": 3.83, "band_gap_eV": 0.53, "gap_is_direct": false, "least_direct_gap_eV": 0.55, "density_g_per_cm3": 5.47, "volume_Å3_per_atom": 32.98, "magnetic_order": "ferromagnetic", "kind_of_order_is_decided_in_this_method": false, "net_moment_μB_per_formula_unit": 4.0, "formation_energy_with_spin_orbit_eV_per_atom": -1.592, "band_gap_with_spin_orbit_eV": 0.4, "dimensions_of_bonding": 3, "is_polar": false, "nearest_neighbours_Å": {"Pu–Se": 2.85, "Rb–Se": 3.25}, "neighbours": {"Rb1": "6 Se (2 at 3.25 and 4 at 3.60 Å) [RbSe₆ octahedron, uneven bonds, angles 74 to 106°]", "Rb2": "6 Se (2 at 3.28 and 4 at 3.33 Å) [RbSe₆ octahedron, angles 80 to 100°]", "Rb3": "6 Se (2 at 3.31, 2 at 3.48 and 2 at 3.64 Å) [RbSe₆ octahedron, uneven bonds, angles 73 to 110°]", "Pu": "6 Se (2 at 2.85, 2 at 2.86 and 2 at 2.87 Å) [PuSe₆ octahedron, angles 77 to 98°]", "Se1": "2 Pu at 2.86 Å (103° apart) and 4 Rb (1 at 3.25, 1 at 3.28 and 2 at 3.48 Å)", "Se2": "2 Pu at 2.85 and 2.87 Å (100° apart) and 4 Rb at 3.31 to 3.64 Å"}, "shortest_distances_of_other_pairs_Å": {"Rb–Rb": 3.99}, "lowest_mixture_of_other_formulas": [{"formula": "RbPuSe2", "space_group": "R-3m", "share_of_atoms": 0.667, "formation_energy_eV_per_atom": -1.82, "structure_is_by_analogy": true}, {"formula": "Rb2Se2", "space_group": "Pbam", "share_of_atoms": 0.333, "formation_energy_eV_per_atom": -1.117, "structure_is_by_analogy": true}], "energy_above_that_mixture_meV_per_atom": 6}, "notes_on_the_results": {"notes": ["Through its 6 Se, Pu shares edges with 3 Pu. That count leaves out Rb.", "The relaxed crystal is itself among the listed phases, one from Alexandria.", "The magnetic order is undecided, since the states that were compared may fill their orbitals differently.", "The band gap is indirect, from the zone-boundary point k = (0, 1, 0) to Γ. Both edges of the gap belong to the majority spin. The least direct gap within one spin lies at Γ. r²SCAN puts the filled 5f levels of plutonium too high and the empty ones too low, so the real gap may be much wider than r²SCAN's. Here k is in the reciprocal axes of the conventional cell.", "Spin–orbit coupling changes the gap by at most a third, and on average narrows the direct gaps by under a third of the least one, so the bands are taken not to be inverted by it.", "A run with spin–orbit coupling can settle in several states, so it was started both afresh and from the saved density of a run without the coupling. The start from the density gives the values with the coupling, since it ended 9 meV per Pu atom below the fresh start, which had a gap of 0.35 eV. These starts can't rule out a still lower state. Each run that read the density was on the DFT code, and its time includes a repeat of the run that saved it."]}, "run_times": {"relaxation_and_ground_state": ["The learned potential PET-OMat, first guess at the structure, which DFT may not use (12 atoms): 8 s on 4 vCPUs (AMD EPYC).", "r²SCAN+rVV10 single point (12 atoms, 3×3×3 k-mesh, spin-polarised): 90 s on 4 vCPUs (AMD EPYC 9R45).", "r²SCAN+rVV10 single point, 15 runs (spin-polarised): from 42 s (24 atoms, 30 k-points, light settings) to 8.6 min (24 atoms, 48 k-points) on 16 vCPUs, summing to 36 min.", "r²SCAN+rVV10 single point (12 atoms, 100 k-points, spin-polarised): 27 s on one H100 GPU.", "r²SCAN+rVV10 relaxation, 2 runs (spin-polarised): 3.1 min (24 atoms, 32 k-points, 3 steps) and 4.8 min (12 atoms, 48 k-points, 5 steps) on 16 vCPUs.", "r²SCAN+rVV10 relaxation (24 atoms, 32 k-points, spin-polarised, 3 steps): 4.7 min on 32 vCPUs (AMD EPYC).", "r²SCAN+rVV10 single point with band energies, 2 runs (12 atoms, 100 k-points, spin-polarised): 6.1 min (bands at 21 k-points) and 8.2 min (bands at 118 k-points) on 16 vCPUs (Intel Xeon).", "r²SCAN+rVV10 single point with band energies (12 atoms, 40 k-points, bands at 16 k-points, spin-polarised): 6.9 min on 4 vCPUs (Intel Xeon 6975P-C).", "r²SCAN+rVV10+SOC single point with band energies, 2 runs (12 atoms, 40 k-points): 3.9 min (bands at 16 k-points) and 8.0 min (with a search for the band edges over many further k-points) on 16 vCPUs (AMD EPYC).", "r²SCAN+rVV10+SOC single point with band energies, 2 runs (12 atoms, 40 k-points): 20 min (bands at 16 k-points) and 86 min (with a search for the band edges over many further k-points) on 4 vCPUs (Intel Xeon).", "Together these used 29 vCPU-hours and 27 s of an H100."]}}